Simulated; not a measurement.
{"formula": "K5Bi2F12", "space_group": "C2/m", "property": "relaxed structure and formation energy", "method": {"name": "r²SCAN", "program": "dft", "known_error": "On oxides and halides in our tests, it missed measured formation enthalpies by 0.07 eV per atom and volumes by 1% on average. Its competing phases and elements may have used any of our builds. Put on one zero, their energies agreed within 0.13 meV per atom in nine of ten, but about one magnetic run in fifty ended in another state."}, "notes": ["A learned potential took the relaxation's first steps, and DFT finished it. No distortion of lower symmetry was looked for, except any that an order of spins or orbitals brings, so the crystal may be unstable against one.", "The values with spin–orbit coupling rest on a further run, with no atom moved and the spins started along c. All the others leave it out. In our tests on four compounds of Pb, formation energies lay 0.12 eV per atom below measured enthalpies on average without the coupling, and 0.03 below with it.", "The hull is built from a list of measured and predicted phases of these elements, in the same method. Most of those were relaxed by a learned potential and then loosely by DFT, which in a few left the potential's cell as it was.", "Without spin–orbit coupling, which lowers free atoms of Tl, Pb, Bi and Po, the cohesive energy is too high.", "A label such as K1 counts that element's sites, in the structure's order.", "The formation energy is relative to bcc K, rhombohedral Bi and F₂ molecules.", "Our list of phases has no other structure of this formula, so none was compared.", "Without a U, r²SCAN can turn an insulating oxide or halide with moments into a metal.", "r²SCAN can give a metal moments that are too large, or that the real one lacks, and can choose the wrong order."], "caution": "Some of these results are doubtful; see the notes after them.", "structure": {"cell": {"a": 13.117, "b": 8.11, "c": 6.528, "beta": 100.15}, "sites": [["K", "2a", 0, 0, 0], ["K", "4i", 0.2417, 0, 0.4773], ["K", "4i", 0.3587, 0, 0.979], ["Bi", "4h", 0, 0.2515, 0.5], ["F", "4i", 0.073, 0, 0.6494], ["F", "4i", 0.4636, 0, 0.6682], ["F", "8j", 0.1036, 0.2017, 0.2663], ["F", "8j", 0.1485, 0.3063, 0.7137]], "relaxed_in": "r²SCAN", "before_relaxation": {"source": "a calculated one from the Alexandria database", "space_group": "C2/m", "cell": {"a": 13.348, "b": 8.236, "c": 6.625, "beta": 98.91}, "sites": [["K", "2a", 0, 0, 0], ["K", "4i", 0.2398, 0, 0.4659], ["K", "4i", 0.3582, 0, 0.9766], ["Bi", "4h", 0, 0.2517, 0.5], ["F", "4i", 0.0727, 0, 0.6449], ["F", "4i", 0.4586, 0, 0.661], ["F", "8j", 0.1027, 0.201, 0.2631], ["F", "8j", 0.1445, 0.3063, 0.7153]]}}, "values": {"formation_energy_eV_per_atom": -2.706, "energy_above_hull_meV_per_atom": 74, "cohesive_energy_eV_per_atom": 3.73, "band_gap_eV": 0.0, "states_at_fermi_level_per_eV_per_atom": 0.21, "unenhanced_sommerfeld_coefficient_mJ_per_K2_per_mol_of_atoms": 0.5, "density_g_per_cm3": 4.09, "volume_Å3_per_atom": 17.99, "magnetic_order": "ferromagnetic", "kind_of_order_is_decided_in_this_method": false, "net_moment_μB_per_formula_unit": 0.85, "formation_energy_with_spin_orbit_eV_per_atom": -2.644, "band_gap_with_spin_orbit_eV": 0.0, "states_at_fermi_level_with_spin_orbit_per_eV_per_atom": 0.22, "dimensions_of_bonding": 3, "is_polar": false, "nearest_neighbours_Å": {"Bi–F": 2.23, "K–F": 2.56}, "neighbours": {"K1": "6 F (4 at 2.59 and 2 at 2.63 Å)", "K2": "10 F at 2.59 to 3.40 Å and 1 K at 3.36 Å [2 more F at 4.06 to 4.14 Å]", "K3": "6 F (3 at 2.56 to 2.64 and 3 at 2.97 to 2.99 Å)", "Bi": "8 F at 2.23 to 2.39 Å", "F1": "2 Bi at 2.39 Å (117° apart) and 2 K at 2.63 and 2.65 Å", "F2": "2 Bi at 2.38 Å (115° apart) and 3 K (1 at 2.64, 1 at 2.96 and 1 at 2.97 Å)", "F3": "1 Bi at 2.25 Å and 4 K (2 at 2.59 to 2.64, 1 at 2.99 and 1 at 3.40 Å)", "F4": "1 Bi at 2.23 Å and 3 K (1 at 2.56, 1 at 2.59 and 1 at 3.27 Å)"}, "shortest_distances_of_other_pairs_Å": {"K–Bi": 3.79}, "lowest_mixture_of_other_formulas": [{"formula": "K2BiF5", "space_group": "Pnma", "share_of_atoms": 0.632, "formation_energy_eV_per_atom": -2.842, "structure_is_from": "the Materials Project"}, {"formula": "K3BiF8", "space_group": "C2/c", "share_of_atoms": 0.316, "formation_energy_eV_per_atom": -2.634, "structure_is_by_analogy": true}, {"formula": "KF", "space_group": "Fm-3m", "share_of_atoms": 0.053, "formation_energy_eV_per_atom": -2.929, "structure_is_from": "the Materials Project"}], "energy_above_that_mixture_meV_per_atom": 74}, "notes_on_the_results": {"notes": ["The states at the Fermi level are averaged over about 0.1 eV. Its bands overlap so little that this average may be what gives it most of them, so they and the Sommerfeld coefficient are only rough.", "Through its 8 F, Bi shares edges with 2 Bi. That count leaves out K.", "The relaxed crystal is itself among the listed phases, one from Alexandria.", "The magnetic order is undecided, since no order with opposed spins was tried.", "It has no gap, as the valence and conduction bands overlap, by at least 0.06 eV.", "With spin–orbit coupling it has no gap, as the valence and conduction bands, of both spins together, overlap by at least 0.09 eV. Without it there is none, as they overlap by at least 0.06 eV. The two overlaps come from different k-points, so a change in them needn't all be the coupling's.", "By the formula's charges, its Bi has a partly filled s shell, so in the real crystal those ions may split into two valences, and have no moments. In our tests the lowest forms of BaBiO₃, SrBiO₃ and BiO₂ had two Bi sites and no moments."]}, "run_times": {"relaxation_and_ground_state": ["The learned potential PET-MAD, first guess at the structure, which DFT may not use (19 atoms): 10 s on 4 vCPUs (Intel Xeon).", "r²SCAN single point, 2 runs (19 atoms): 15 s (80 k-points, light settings) and 25 s (30 k-points, spin-polarised) on 4 vCPUs (Intel Xeon).", "r²SCAN single point, 4 runs (19 atoms): from 12 s (80 k-points, spin-polarised, light settings) to 48 s (288 k-points, spin-polarised) on 16 vCPUs (Intel Xeon), summing to 98 s.", "r²SCAN relaxation, 2 runs (19 atoms, 135 k-points): 20 s (4 steps) and 56 s (spin-polarised, 6 steps) on 16 vCPUs (Intel Xeon).", "r²SCAN single point with band energies, 4 runs (19 atoms, 288 k-points, spin-polarised): from 51 s (bands at 30 k-points) to 1.8 min (bands at 205 k-points) on 16 vCPUs (Intel Xeon), summing to 4.5 min.", "r²SCAN single point with density of states (19 atoms, 60 k-points, 480-point k-mesh for the density of states, spin-polarised): 33 s on 16 vCPUs (Intel Xeon).", "r²SCAN+SOC single point with density of states (19 atoms, 60 k-points, 480-point k-mesh for the density of states): 63 s on 16 vCPUs (AMD EPYC).", "r²SCAN+SOC single point with band energies (19 atoms, 60 k-points, bands at 17 k-points): 68 s on 16 vCPUs (Intel Xeon).", "Together these used 2.7 vCPU-hours."]}}